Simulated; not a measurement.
{"formula": "Hf3RhC", "space_group": "Cmcm", "property": "relaxed structure and formation energy", "method": {"name": "r²SCAN", "program": "dft", "known_error": "On alloys and other crystals with few anions or none in our tests, it missed measured formation enthalpies by 0.05 eV per atom and volumes by 1.5% on average. Its competing phases and elements may have used any of our builds. Put on one zero, their energies agreed within 0.13 meV per atom in nine of ten, but about one magnetic run in fifty ended in another state."}, "notes": ["A learned potential took the relaxation's first steps, and DFT finished it. No distortion of lower symmetry was looked for, except any that an order of spins or orbitals brings, so the crystal may be unstable against one.", "The values with spin–orbit coupling rest on a further run, with no atom moved. All the others leave it out.", "The hull is built from a list of measured and predicted phases of these elements, in the same method. Most of those were relaxed by a learned potential and then loosely by DFT, which in a few left the potential's cell as it was.", "In our tests the cohesive energies of 22 transition metals missed by 0.4 eV per atom on average, and a compound carries its elements' errors in proportion.", "The states at the Fermi level are averaged over about 0.1 eV.", "A label such as Hf1 counts that element's sites, in the structure's order.", "The formation energy is relative to hcp Hf, fcc Rh and graphite.", "Our list of phases has no other structure of this formula, so none was compared."], "values": {"formation_energy_eV_per_atom": -0.812, "energy_above_hull_meV_per_atom": 34, "cohesive_energy_eV_per_atom": 7.24, "band_gap_eV": 0.0, "states_at_fermi_level_per_eV_per_atom": 0.91, "unenhanced_sommerfeld_coefficient_mJ_per_K2_per_mol_of_atoms": 2.15, "density_g_per_cm3": 12.94, "volume_Å3_per_atom": 16.69, "magnetic_order": "none", "formation_energy_with_spin_orbit_eV_per_atom": -0.816, "band_gap_with_spin_orbit_eV": 0.0, "states_at_fermi_level_with_spin_orbit_per_eV_per_atom": 0.89, "dimensions_of_bonding": 3, "is_polar": false, "nearest_neighbours_Å": {"Hf–C": 2.28, "Hf–Rh": 2.73}, "neighbours": {"Hf1": "2 C at 2.30 Å (146° apart), 2 Rh at 2.73 Å and 10 Hf (4 at 3.19, 2 at 3.26 and 4 at 3.29 Å)", "Hf2": "2 C at 2.28 Å (92° apart), 3 Rh (2 at 2.75 and 1 at 3.05 Å) and 10 Hf at 3.18 to 3.42 Å", "Rh": "8 Hf (2 at 2.73, 4 at 2.75 and 2 at 3.05 Å)", "C": "6 Hf (4 at 2.28 and 2 at 2.30 Å) [CHf₆ octahedron]"}, "shortest_distances_of_other_pairs_Å": {"Rh–Rh": 3.26}, "lowest_mixture_of_other_formulas": [{"formula": "Hf3C2", "space_group": "Fddd", "share_of_atoms": 0.5, "formation_energy_eV_per_atom": -0.929, "structure_is_from": "Alexandria"}, {"formula": "Hf2Rh", "space_group": "Fd-3m", "share_of_atoms": 0.3, "formation_energy_eV_per_atom": -0.639, "structure_is_from": "the Materials Project"}, {"formula": "HfRh", "space_group": "Cmcm", "share_of_atoms": 0.2, "formation_energy_eV_per_atom": -0.946, "structure_is_by_analogy": true}], "energy_above_that_mixture_meV_per_atom": 34}, "structure": {"cell": {"a": 3.263, "b": 11.611, "c": 8.81}, "sites": [["Hf", "4c", 0, 0.058, 0.25], ["Hf", "8f", 0, 0.3711, 0.0603], ["Rh", "4c", 0, 0.7461, 0.25], ["C", "4a", 0, 0, 0]], "relaxed_in": "r²SCAN", "before_relaxation": {"source": "a calculated one from the Open Quantum Materials Database", "space_group": "Cmcm", "cell": {"a": 3.269, "b": 11.682, "c": 8.794}, "sites": [["Hf", "4c", 0, 0.0561, 0.25], ["Hf", "8f", 0, 0.3711, 0.0578], ["Rh", "4c", 0, 0.7461, 0.25], ["C", "4a", 0, 0, 0]]}}, "notes_on_the_results": {"notes": ["The relaxed crystal is itself among the listed phases, one from OQMD.", "No lower state came from starting with parallel or opposed spins."]}, "run_times": {"relaxation_and_ground_state": ["The learned potential PET-MAD, first guess at the structure, which DFT may not use (10 atoms): 15 s on 4 vCPUs (AMD EPYC).", "r²SCAN single point, 11 runs (10 atoms): from 15 s (180 k-points, light settings) to 49 s (180 k-points, spin-polarised, light settings) on 4 vCPUs, summing to 6.5 min.", "r²SCAN single point (10 atoms, 180 k-points, spin-polarised, light settings): 21 s on 16 vCPUs (AMD EPYC).", "r²SCAN relaxation (10 atoms, 288 k-points, 6 steps): 15 s on 16 vCPUs (Intel Xeon).", "r²SCAN single point with band energies (10 atoms, 288 k-points, bands at 238 k-points): 14 s on 16 vCPUs (AMD EPYC).", "r²SCAN single point with density of states (10 atoms, 108 k-points, 864-point k-mesh for the density of states): 10 s on 16 vCPUs (AMD EPYC).", "r²SCAN+SOC single point with density of states (10 atoms, 108 k-points, 864-point k-mesh for the density of states): 32 s on 16 vCPUs (AMD EPYC).", "Together these used 52 vCPU-minutes."]}}